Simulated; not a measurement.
{"formula": "BPN3H9", "space_group": "P2_1/c", "property": "Bader charges", "method": {"name": "r²SCAN+rVV10, with Bader's analysis of the density", "program": "our DFT code", "known_error": "In our tests on over 100 crystals, our DFT code's and VASP's mean charges of an element differed by 0.01 e in the median, and by about 0.3 e at most, in perchlorates, where our DFT code's match a calculation with all the electrons."}, "notes": ["Sites are numbered by element in the order of the structure's list, and are given only where an element's atoms differ by 0.05 e or more.", "A Bader charge is not an oxidation state: in a salt it's usually smaller, and in an alloy it also counts how the atoms share the space.", "Our own script averages the atoms' charges, and gives any maximum of the density on a bond between two like atoms of a non-metal or metalloid to those atoms.", "The remaining notes are on the crystal's structure and ground state.", "In a crystal of molecules, the gap in r²SCAN+rVV10 was typically 35 to 45% narrower than by G₀W₀ in our tests."], "structure": {"cell": {"a": 9.066, "b": 9.203, "c": 5.987, "beta": 100.39}, "sites": [["B", "4e", 0.2297, 0.0369, 0.0546], ["P", "4e", 0.2453, 0.5489, 0.8456], ["N", "4e", 0.0891, 0.6395, 0.8572], ["N", "4e", 0.2971, 0.083, 0.5333], ["N", "4e", 0.3717, 0.6737, 0.9492], ["H", "4e", -0.0076, 0.5956, 0.7724], ["H", "4e", 0.0785, 0.6908, 1.0037], ["H", "4e", 0.1425, 0.1376, 0.0565], ["H", "4e", 0.18, 0.5524, 0.412], ["H", "4e", 0.2522, 0.1828, 0.4936], ["H", "4e", 0.3015, 0.0593, 0.7004], ["H", "4e", 0.3547, 0.0792, 0.0397], ["H", "4e", 0.359, 0.7325, 0.3584], ["H", "4e", 0.4802, 0.6388, 0.9645]], "relaxed_in": "r²SCAN+rVV10", "starting_structure": "a measured one from the Crystallography Open Database"}, "values": {"mean_charges_e": {"B": 1.71, "P": 2.27, "N": -1.6, "H": 0.09}, "charges_of_unlike_sites_e": {"H1": 0.45, "H2": 0.44, "H3": -0.61, "H4": -0.62, "H5": 0.44, "H6": 0.45, "H7": -0.61, "H8": 0.43, "H9": 0.46}, "mean_basin_volumes_Å3": {"B": 3.9, "P": 8.7, "N": 18.0, "H": 6.2}}, "ground_state": {"method": "r²SCAN+rVV10", "program": "our DFT code", "energy_above_hull_meV_per_atom": 88, "magnetic_order": "none"}, "notes_on_the_results": {"notes": ["The remaining notes are on the crystal's structure and ground state.", "Its volume ends 10% smaller than in the measured structure from which it began. The calculation leaves out thermal and zero-point expansion."]}, "run_times": {"this_property": ["Our DFT code, r²SCAN+rVV10 single point with Bader charges (56 atoms, 84 k-points): 31 s on 16 vCPUs (AMD EPYC)."]}}